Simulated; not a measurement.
{"formula": "Sc2Ni3Ga", "space_group": "P6_3/mmc", "property": "electric field gradients and quadrupole couplings", "method": {"name": "r²SCAN", "program": "our DFT code", "known_error": "In our tests on 74 crystals, 83 quadrupole couplings of various elements lay typically 10% from the measured ones, and within 25% four times in five, though small ones can be far off."}, "notes": ["The gradients are for atoms at rest. Vzz is the tensor's principal value of largest size. A coupling is the size of eQVzz/h, for the isotope's tabulated quadrupole moment Q (Stone, IAEA, INDC(NDS)-0833, 2021).", "The gradient at Ni is less sure than the known error says. In our repeats of gradients over 0.3 × 10²¹ V/m² that passed our other checks, our DFT code's and VASP's sizes differed by over a quarter at 17 of 48 sites of Ni and 12 of 44 of Ir, against 4% of all others."], "caution": "Some of these results are doubtful; see the notes after them.", "structure": {"cell": {"a": 5.005, "c": 7.82}, "sites": [["Sc", "4f", "1/3", "2/3", 0.0611], ["Ni", "6h", 0.8293, 0.6586, 0.25], ["Ga", "2a", 0, 0, 0]], "relaxed_in": "r²SCAN", "starting_structure": "a calculated one from the Open Quantum Materials Database"}, "values": {"sites": {"Sc": {"Vzz_1e21_V_per_m2": -0.09, "asymmetry": 0.0, "isotope": "45Sc", "quadrupole_coupling_size_MHz": 0.477, "highest_NQR_line_MHz": 0.102}, "Ni": {"Vzz_1e21_V_per_m2": -2.11, "asymmetry": 0.48, "isotope": "61Ni", "quadrupole_coupling_size_MHz": 8.27, "highest_NQR_line_MHz": 4.29}, "Ga": {"Vzz_1e21_V_per_m2": -2.78, "asymmetry": 0.0, "Vzz_axis": "along c", "isotope": "69Ga", "quadrupole_coupling_size_MHz": 11.5, "highest_NQR_line_MHz": 5.75}}}, "ground_state": {"method": "r²SCAN", "program": "our DFT code", "energy_above_hull_meV_per_atom": 0, "magnetic_order": "none"}, "notes_on_the_results": {"notes": ["By Löwdin's projections, Ga's p orbital along the axis of Vzz holds 0.99 electrons, and the two across it 1.00 each on average. These counts move charge from anions to cations, so they compare only between sites with like neighbours, and to about 0.03 electron. In our tests an imbalance of under 0.2 electron followed the gradient poorly.", "At Sc and Ni, a coarser mesh of k-points may change the gradient by up to a quarter, or by 0.04 × 10²¹ V/m² where it is small."]}, "run_times": {"this_property": ["Our DFT code, r²SCAN single point with electric field gradients (12 atoms, 1,352 k-points): 12 s on 16 vCPUs (AMD EPYC).", "Our DFT code, r²SCAN single point with electric field gradients (12 atoms, 700 k-points): 15 s on 4 vCPUs (AMD EPYC).", "Our DFT code, r²SCAN single point (12 atoms, 700 k-points): 36 s on 4 vCPUs (AMD EPYC).", "Together these used 6.6 vCPU-minutes."]}}